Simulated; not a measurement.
{"what": "Modifying a surface, as before an etch: OH replaced by F, on Si(111), with one OH on each top Si atom", "coverage": "9 exchanges in the cell, which is 7.8 per nm², or 1 for each (1×1) cell of the unreconstructed face", "series": "The coverage changes, through 1, 3, 6 and 9 in the cell.", "method": "Plane-wave PAW DFT in our DFT code, with a smooth cutoff centred on 570 eV, a Γ-centred 3×3 mesh, a dipole correction, and Gaussian smearing of 0.02 eV, extrapolated to zero. Slabs and gases were relaxed in r²SCAN+rVV10. RPBE, rev-vdW-DF2 and HSE06 are single points on the r²SCAN+rVV10 structures and lattice, and of those only rev-vdW-DF2 has dispersion. The cell keeps the untreated lattice, so a modified layer can be strained. Energies have no zero-point, thermal or spin–orbit terms, and none is a barrier. Each slab's energy had a search for lower electronic states, spin-polarised ones included (a lighter one in HSE06). Each gas is the lowest of a few shapes, in each functional's own lowest spin, which needn't be the measured ground state.", "starting_surface": "H₁₈O₉Si₅₄, over 115.2 Å². The slab was cut from the bulk crystal, with 3 bilayers and an H-capped back. The lowest bilayer and its H are held. The best arrangements from annealing with the learned potential PET-MAD-S were at most 0.01 eV lower in DFT. The full, ordered layer is an idealised ending.", "search": "Basin hopping with short anneals, on the learned potentials PET-MAD-XS and PET-MAD-S (1.6), which have no spin, tried 18,889 structures, with the added atoms on the surface, in its bonds and beneath it. The lowest structures from other starting surfaces, at a lower coverage (repeated at other sites) and with other added elements were also tried here, first on a learned potential. The surface's own atoms could move, but none was added or lost beyond the exchange, which fixes only the net composition. A structure didn't count if a molecule had come off (but for a hydride that hydrogen bonds hold), if two like added atoms had bonded, if one lay among the held atoms, or if it stood over 6 Å above the starting top. Nor did one in which another OH had come apart, though that can be downhill by itself. DFT calculated 9 of them and relaxed 2, with PET-MAD-S choosing the optimiser's steps. The lowest in this cell needn't be the real surface's form, nor one that it can reach.", "known_errors": "This kind's check against measurements passed for structures, and missed for energies and levels. In r²SCAN+rVV10, 25 bond lengths of adatoms on metals, Si and Ge were off by a mean 1.3% (0.03 Å), and the commonest site was right in all 30 layers, though for I on Ni(100) the lowest structure was a rebuilt one, and not the measured overlayer. It overbound H, O, Cl and I on metals by a mean 12% of the bond to the free atom (0.41 eV in 14 cases, against a mark of 8%), and by 28% in the four with a halogen. On those 14, rev-vdW-DF2 erred by 12% and RPBE by 5%. They take the lowest calculated coverage, which can be below the measured one. In r²SCAN+rVV10, eight changes of a work function, ionisation energy or electron affinity were off by a mean 38% (0.51 eV, against a mark of 25%), and 11 of 12 measured signs were right. The largest error was 87% (2.6 eV), for O on diamond, where the search found a rebuilt layer that the real surface needn't have. No binding energy was checked on a semiconductor. Against nine measured enthalpies of reactions among main-group gases, the bare electronic energies were off by a mean 2% (0.16 eV) in r²SCAN+rVV10, 8% in RPBE, 5% in rev-vdW-DF2 and 2% in HSE06. Against four of tungsten's fluorides, which also lack spin–orbit coupling, r²SCAN+rVV10 overbound by a mean 7% (0.9 eV). Removal energies haven't been checked against measurements, and aren't etch rates. They can jump by several eV between coverages, with how well the hole heals. Of about 1,600 whose remaining atoms another calculation also reached, a fifth were over 10% lower with the rest in its lowest known form. RPBE's removal energies can be far below the others'. In one test each on Si, TiN and HfO₂, relaxing the slabs in RPBE at its own volume raised them by 1, 5 and 19% (up to 0.65 eV), which closed under a fifth of that difference. A second search, twice as hard and from another seed, ended over 0.05 eV a cell above or below the first in 3 of 78 plain overlayers, and in 33 of 76 rebuilt layers. Those 33 differed by a median 3% of the mean reaction energy (0.04 eV), and four by over 10%. On the same structures and one k-point, VASP differed from our DFT code by a mean 0.7% in both 173 reaction energies (0.01 eV) and 100 removal energies (0.03 eV).", "lowest_structure_in_r²SCAN+rVV10": "The added atoms lie on the surface, and break none of its back bonds.", "reaction_energies_eV (negative is downhill)": [{"reaction": "OH(surface) + HF(g) → F(surface) + H₂O(g)", "mean_from_the_starting_surface": {"r²SCAN+rVV10": -0.3, "RPBE": -0.35, "rev-vdW-DF2": -0.27, "HSE06": -0.31}, "methods_on_its_sign": "they agree", "mean_from_6_to_9_in_the_cell": {"r²SCAN+rVV10": -0.27, "RPBE": -0.32, "rev-vdW-DF2": -0.24, "HSE06": -0.28}}, {"reaction": "OH(surface) + 1/2 F₂(g) → F(surface) + 1/2 O₂(g) + 1/2 H₂(g)", "mean_from_the_starting_surface": {"r²SCAN+rVV10": -0.63, "RPBE": -0.69, "rev-vdW-DF2": -0.56, "HSE06": -0.6}, "methods_on_its_sign": "they agree"}], "taking_off_an_atom": {"about": "The energy to take one atom of the surface into the gas, alone or with ligands from within 5 Å. PET-MAD-S ranked up to 12 unlike atoms that have enough within that reach, mostly with only their own and the nearest others, and DFT relaxed what the easiest of those left behind. That had no further search, so each value is an upper bound on its reaction's energy in this cell. A lone atom was taken from a modified site. Bonds and moves are net changes, since a like atom can drop into the hole. Only these products were tried.", "from_this_surface": [{"leaves_as": "SiF(g)", "its_unpaired_electrons_in_r²SCAN+rVV10": 1, "energy_eV": {"r²SCAN+rVV10": 6.09, "RPBE": 4.97, "rev-vdW-DF2": 5.43, "HSE06": 6.03}, "methods_on_the_sign": "they agree", "bonds_cut": {"Si–Si": 3}, "its_ligands": "It had 1 of its 1 ligand already. For this product no atom was tried with its neighbours' ligands, which could cost less.", "atoms_tried": 1, "largest_move_of_the_rest_Å": 0.15, "doubts": ["Some of these results are doubtful; see the notes after them."], "notes_on_the_results": {"doubts": ["It has little or no gap in r²SCAN+rVV10, and the mesh was chosen for a slab with one."]}}, {"leaves_as": "SiF₂(g)", "its_unpaired_electrons_in_r²SCAN+rVV10": 0, "energy_eV": {"r²SCAN+rVV10": 5.18, "RPBE": 3.92, "rev-vdW-DF2": 4.36, "HSE06": 5.09}, "methods_on_the_sign": "they agree", "bonds_cut": {"Si–Si": 3, "Si–F": 1}, "its_ligands": "It had 1 of its 2 ligands, and took 1 from other atoms.", "atoms_tried": 2, "largest_move_of_the_rest_Å": 0.56, "doubts": ["Some of these results are doubtful; see the notes after them."], "notes_on_the_results": {"doubts": ["It has little or no gap in r²SCAN+rVV10, and the mesh was chosen for a slab with one."]}}, {"leaves_as": "SiF₄(g)", "its_unpaired_electrons_in_r²SCAN+rVV10": 0, "energy_eV": {"r²SCAN+rVV10": 4.76, "RPBE": 3.88, "rev-vdW-DF2": 4.44, "HSE06": 4.84}, "methods_on_the_sign": "they agree", "bonds_cut": {"Si–Si": 3, "Si–F": 3}, "its_ligands": "It had 1 of its 4 ligands, and took 3 from other atoms.", "atoms_tried": 1, "largest_move_of_the_rest_Å": 0.55, "doubts": ["Some of these results are doubtful; see the notes after them."], "notes_on_the_results": {"doubts": ["It has little or no gap in r²SCAN+rVV10, and the mesh was chosen for a slab with one."]}}], "from_the_starting_surface": [{"leaves_as": "Si(g)", "its_unpaired_electrons_in_r²SCAN+rVV10": 2, "energy_eV": {"r²SCAN+rVV10": 7.1, "RPBE": 6.37, "rev-vdW-DF2": 6.67, "HSE06": 7.08}, "methods_on_the_sign": "they agree", "bonds_cut": {"Si–Si": 3, "Si–O": 1}, "net_bonds_gained_by_the_rest": {"Si–O": 1}, "atoms_tried": 2, "largest_move_of_the_rest_Å": 2.21}]}, "the_modified_layer": {"about": "All in r²SCAN+rVV10, as means over each group. For the surface's own atoms, two numbers are the values before and after the modification. Bonds are judged by distance. A back bond joins two of the starting surface's atoms, other than H and terminal groups, and counts as broken once it's 25% longer or another atom has gone into it. ICOHP (more negative for a stronger covalent bond, and not a bond energy) and the bond order ICOBI come from our DFT code's own, still provisional projection, and compare only between bonds of the same elements. Bader's charges are left out where their basins are in doubt. Löwdin's depend on the projection, and show only trends.", "added_atoms": [{"atoms": "9 F, bonded to 1 Si", "height_over_those_Å": 1.6, "Bader_charge_e": -0.86, "Löwdin_charge_e": -0.46, "F–Si": {"length_Å": 1.602, "ICOHP_eV": -8.14, "ICOBI": 0.67}}], "lowest_and_highest_added_atom_over_the_starting_top_Å": [-0.56, -0.56], "mean_distance_to_the_nearest_like_added_atom_Å": {"F": 3.84}, "the_surface's_atoms": [{"atoms": "9 Si, bonded to 1 F of the added atoms", "rise_Å": -0.02, "Bader_charge_e": [0.88, 0.88], "change_of_Löwdin_charge_e": 0.11, "back_bonds_an_atom": {"before": 3.0, "kept": 3.0}, "kept_back_bonds": {"to": "Si", "length_Å": [2.351, 2.344], "ICOHP_eV": [-5.62, -5.7], "ICOBI": [0.891, 0.895]}}], "broken_back_bonds_in_the_cell": 0}, "levels_eV": {"about": "The edges are the highest filled and lowest empty levels on the mesh, from the vacuum over the top face. The whole slab's are often states of its untreated back, so the upper half's take only levels with a third or more of their weight above about the starting slab's middle, and can jump by 1 eV or more as a level crosses that share. They are a thin slab's, which may be surface states, and aren't the bulk's ionisation energy or electron affinity.", "edges": {"r²SCAN+rVV10": {"before": {"whole_slab": [-4.36, -3.26], "upper_half": [-4.36, -3.26]}, "after": {"whole_slab": [-6.68, -5.52], "upper_half": [-6.68, -5.52]}}, "HSE06": {"before": {"whole_slab": [-4.7, -3.17], "upper_half": [-4.7, -3.17]}, "after": {"whole_slab": [-7.07, -5.47], "upper_half": [-7.07, -5.47]}}}, "rise_of_the_vacuum_level_over_the_held_atoms'_potential": {"r²SCAN+rVV10": 2.27, "RPBE": 2.19, "rev-vdW-DF2": 2.19, "HSE06": 2.31}}, "other_structures": {"others_that_r²SCAN+rVV10_relaxed_to_within_0.01_to_0.2_eV_a_cell": 0, "some_with_other_sites_or_bonds (which needn't be the next lowest)": [{"r²SCAN+rVV10_energy_above_this_one_eV_a_cell": 0.46, "added_atoms": "9 F bonded to 1 Si. Broken bonds of the surface's own: 9. New ones: 9."}]}, "structure": {"about": "Relaxed in r²SCAN+rVV10, in Cartesian Å, and without its 45 deepest atoms.", "cell": [[11.531, 0.0, 0.0], [-5.766, 9.986, 0.0], [0.0, 0.0, 30.0]], "added": ["F 7.69 4.44 12.13", "F -1.92 7.77 12.13", "F 0.00 4.44 12.13", "F 9.61 1.11 12.13", "F 5.77 1.11 12.13", "F 1.92 7.77 12.13", "F 1.92 1.11 12.13", "F 3.84 4.44 12.13", "F 5.77 7.77 12.13"], "others": ["Si 1.92 7.77 10.52", "Si 3.84 4.44 10.52", "Si 5.77 1.11 10.52", "Si 7.69 4.44 10.52", "Si 5.77 7.77 10.52", "Si 9.61 1.11 10.52", "Si 0.00 4.44 10.52", "Si -1.92 7.77 10.52", "Si 1.92 1.11 10.52", "Si 3.84 8.88 9.77", "Si 7.69 2.22 9.77", "Si -1.92 5.55 9.77", "Si 0.00 2.22 9.77", "Si 1.92 5.55 9.77", "Si 0.00 8.88 9.77", "Si 5.77 5.55 9.77", "Si -3.84 8.88 9.77", "Si 3.84 2.22 9.77"]}, "run_times": ["r²SCAN+rVV10 relaxation of the starting surface in our DFT code, with other functionals' single points (81 atoms): 417 s on 16 vCPUs (AMD EPYC).", "r²SCAN+rVV10 relaxations of a gas in our DFT code, with other functionals' single points, 9 runs (1 to 5 atoms): 29 to 1,851 s each on 8 vCPUs (AMD EPYC).", "relaxations with the treatment undone, on the learned potential PET-MAD-S (1.6): 535 s on 16 vCPUs (AMD EPYC).", "r²SCAN+rVV10 relaxations of the surfaces that products leave behind, in our DFT code, with other functionals' single points, 2 runs (67 to 80 atoms): 2,016 to 9,217 s each on 16 vCPUs (AMD EPYC).", "HSE06 single points in our DFT code, from r²SCAN+rVV10's states, 2 runs (69 to 80 atoms): 52 to 155 s each on one H100.", "basin hopping on the learned potentials PET-MAD-XS and PET-MAD-S (1.6), 2 runs (72 atoms): 946 to 1,625 s each on 16 vCPUs (Intel Xeon).", "r²SCAN+rVV10 relaxations of a coverage's candidates in our DFT code, with other functionals' single points (72 atoms): 856 s on 16 vCPUs (AMD EPYC).", "relaxations with a learned potential, and not DFT, 3 runs (72 atoms): 1 s each on one shared H100."]}